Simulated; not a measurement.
{"formula": "Sc2VAuN", "space_group": "P4/mmm", "property": "plasma frequency and Fermi velocity", "method": {"name": "r²SCAN", "program": "The DFT code and BoltzTraP2 26.3.1", "known_error": "In our tests on 28 metals, its plasma frequencies missed the measured ones by 13% in the median and were mostly too high, most of all in the magnets Fe and FeSn, at 1.7 and 2.6 times the measured."}, "notes": ["BoltzTraP2 interpolated the bands from 4096 irreducible k-points. The sums over the Fermi surface are at 300 K, without spin–orbit coupling, averaged over magnetic domains. The plasma frequency is Drude's, unscreened. All electrons are taken to have one mean free path λ, which isn't calculated. Correlations that make electrons heavier are left out.", "These are the figures of the magnetic order that is given, and can change much with that order.", "The remaining notes are on the crystal's structure and ground state.", "r²SCAN can give a metal moments that are too large, or that the real one lacks, and can choose the wrong order."], "values": {"plasma_frequency_eV": 2.31, "rms_fermi_velocity_1e5_m_per_s": 2.7, "resistivity_times_mean_free_path_1e-16_ohm_m2": 28.5, "lowest_plasma_frequency_eV": 1.97, "highest_plasma_frequency_eV": 2.87, "resistivity_times_mean_free_path_along_best_axis_1e-16_ohm_m2": 19.9, "resistivity_times_mean_free_path_along_worst_axis_1e-16_ohm_m2": 36.4}, "structure": {"cell": {"a": 4.456, "c": 3.911}, "sites": [["Sc", "2e", 0, 0.5, 0.5], ["V", "1a", 0, 0, 0], ["Au", "1c", 0.5, 0.5, 0], ["N", "1b", 0, 0, 0.5]], "relaxed_in": "r²SCAN", "starting_structure": "a calculated one from the Alexandria database"}, "ground_state": {"method": "r²SCAN", "program": "dft", "energy_above_hull_meV_per_atom": 55, "magnetic_order": "antiferromagnetic"}, "notes_on_the_results": {"notes": ["The plasma frequency is 1.97 eV in the ab plane and 2.87 along c, with a root mean square of 2.31. On their own k-mesh, these sums have 0.43 states per eV and atom at the Fermi level.", "The resistivity times λ is 36.4 × 10⁻¹⁶ Ω m² in the ab plane and 19.9 along c, with a harmonic mean of 28.5."]}, "run_times": {"this_property": ["r²SCAN single point with band energies, 15 runs (10 atoms, 576 k-points, spin-polarised): from 17 s (bands at 320 k-points) to 84 s (bands at 683 k-points) on 16 vCPUs, summing to 9.6 min.", "BoltzTraP2, band interpolation and Boltzmann transport, 4 runs (10 atoms): from 4 s (10 bands, 100 irreducible k-points) to 16 s (12 bands, 1,518 irreducible k-points) on 4 vCPUs (AMD EPYC), summing to 31 s.", "BoltzTraP2, band interpolation and Boltzmann transport (10 atoms, 12 bands, 4,096 irreducible k-points): 56 s on 32 vCPUs (AMD EPYC).", "Together these used 3.1 vCPU-hours."]}}